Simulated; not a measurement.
{"formula": "Ti2AlSi2", "space_group": "P4/mbm", "property": "magnetic moments under pressure", "method": {"name": "r²SCAN, from cells of slightly less and more volume with the shape and atoms relaxed, at 0 K", "program": "dft", "known_error": "In our tests of r²SCAN on three strongly magnetic metals, the net moment's fall with pressure was within 12% of the measured one in two of them, but three times too small in YFe₂, and in 29 crystals whose d ln m/d ln V was 1 or more, another meta-GGA found no magnetic order in half, and typically differed by a factor of two in the rest."}, "caution": "Some of these results are doubtful; see the notes after them.", "values": {"log_moment_slope_with_log_volume": 2.05, "hydrostatic_bulk_modulus_GPa": 142}, "structure": {"cell": {"a": 6.475, "c": 3.538}, "sites": [["Ti", "4g", 0.1687, 0.6687, 0], ["Al", "2b", 0, 0, 0.5], ["Si", "4h", 0.371, 0.871, 0.5]], "relaxed_in": "r²SCAN", "starting_structure": "a calculated one from the Alexandria database"}, "ground_state": {"method": "r²SCAN", "program": "dft", "energy_above_hull_meV_per_atom": 71, "magnetic_order": "ferromagnetic"}, "notes_on_the_results": {"notes": ["With 2% less and more volume (steps of 0.02 in ln V), and the shape and atoms relaxed, in the same magnetic order, the pressure changes by +2.95 and −2.72 GPa, which is a bulk modulus of 142 GPa. Each 1% of volume changes a by 0.30% and c by 0.40%.", "The integral of the spin density's size, which is 0.21 μB per atom, changes by −3.97% when squeezed and by +4.24% when stretched, so d ln m/d ln V is 2.05. The net moment changes by −0.032 and +0.034 μB per formula unit.", "Its elastic constants didn't settle whether the structure is mechanically stable, and these results are for it with its symmetry kept.", "The remaining notes are on the crystal's structure and ground state.", "DFT often gives a metal weak moments that the real one lacks, so this one's may not be real."]}, "run_times": {"this_property": ["r²SCAN relaxation in a fixed cell, 5 runs (10 atoms, 576 k-points, spin-polarised): from 13 s (1 step) to 23 s (2 steps) on 16 vCPUs (Intel Xeon), summing to 92 s."]}}